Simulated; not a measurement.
{"material": "amorphous SiO₂/largely crystalline HfO₂ with an oxide layer of 75% Lu and 25% Gd", "family": "dipole layers between amorphous silica and largely crystalline hafnia", "design": {"dopant": "Lu", "codopant": "Gd", "share": 25}, "added_cations_1e14_per_cm2": {"Gd": 1.81, "Lu": 5.44}, "method": "Learned potentials made this structure. NEP89 quenched the two films, and PET-MAD relaxed them, and then, with every mass set to 25 u, melted the middle of the stack at 5000 K, held it at 3200 K for 4.5 ps, cooled it to 1400 K in 9 ps and then to 100 K, and relaxed it. r²SCAN in VASP at 420 eV (PAW, Γ point, dipole correction) then relaxed it for up to 12 steps, towards 0.12 eV/Å. Atoms tagged 0 stayed where the potentials put them, and those tagged 2 moved as one body. A threshold shift is the vacuum step of a blank, which is the same stack with a layer of HfO₂, less this stack's. The learned potential is poor for open 4f shells, so it melted Y in place of Gd, and only the DFT relaxation tells the two apart. There Gd is trivalent, with its 4f electrons held in the core, so their levels are left out of the gap. Our DFT code has no PAW file of Eu, Gd or Yb with 4f in the core, so VASP calculated these cells. The undoped ones are our DFT code's.", "check_against_measurements": "This method missed its check: for six elements, differences between mean shifts were 0.32 V off, where 0.25 was allowed and predicting no change gives 0.44. That supports a large change's direction, and not its size. The other quantities are unchecked. Measured with Gd alone, in other stacks: about −0.35 V from a cap of unknown dose, though +0.11 V without the gate's silicon overlayer (Caraveo-Frescas et al., Applied Physics Letters, 2012). No measured shift was compared for Lu.", "limits": "There is no silicon channel, gate metal or fixed charge, and the layer was put at the interface by hand. The potentials have no explicit long-range electrostatics. PET-MAD's energies favour large dipoles more than r²SCAN's do, so it probably exaggerates differences between layers. The slab's free faces can set its gap. The melt's height is fixed by an assumed volume for each oxide, which the added thickness mostly repeats.", "note": "This is one small glass. Its step scatters from glass to glass by 0.6 to 1.2 V, depending on the layer, so only the mean of many is a prediction. A state's shares are of its weight inside VASP's PAW spheres, and another division would give other shares.", "zero_of_the_shifts": "The blank only adds HfO₂ to HfO₂, which should shift nothing, yet its vacuum step lies 0.26 ± 0.05 V from that of the stack with no layer, for an unknown cause. So the zero of these shifts is unsure by about that much, and those from the blank were mostly more negative than the measured ones.", "threshold_shift_of_all_cells_V": {"mean": -0.373, "standard_error": 0.072, "cells": 128, "mean_from_the_stack_with_no_layer": -0.108}, "r2SCAN": {"vacuum_step_hafnia_less_silica_eV": -0.446, "slab_gap_eV": 3.711, "highest_filled_state_shares": {"Si": 0.0, "O": 0.92, "Hf": 0.07, "Lu": 0.01, "Gd": 0.0}, "lowest_empty_state_shares": {"Si": 0.31, "O": 0.53, "Hf": 0.01, "Lu": 0.15, "Gd": 0.01}, "threshold_shift_V": -0.95, "largest_force_left_eV_per_angstrom": 0.499, "dopants": {"Gd": {"effective_coordination_number": 6.44, "oxygen_bond_angstrom": 2.36, "share_of_its_oxygens_on_Si": 0.55, "share_of_its_oxygens_on_Hf": 0.55}, "Lu": {"effective_coordination_number": 5.04, "oxygen_bond_angstrom": 2.168, "share_of_its_oxygens_on_Si": 0.52, "share_of_its_oxygens_on_Hf": 0.43}}, "Si_O_Si_bridges": 39, "oxygens_on_one_Si": 17, "O_O_bonds": 0}, "structure_from_the_learned_potentials": {"cell_angstrom": [10.5, 10.5, 29.0], "elements": "Si O O Si O O O O O O O O O O Si O O O O Si O Si O Si O O O Si O O Si O Si Si O O O O O Si O O Si Si Si Si Si O O O O O O Si Si O O O Si Si Si Si O O O O O O Si Si O O O O Hf O O Hf Hf O O Hf O O O O O Hf Hf O O Hf Hf O O Hf O O O O O Hf O O O Hf Hf Hf O O Hf O O O Hf O O O O O O O O Hf O Hf Hf Hf Hf O O O O O O O O Hf Hf Hf Hf O O O Lu O Gd Lu O O O Lu O O O O O Gd Lu O O O Lu Lu", "tags": "10011111001101001000000010101101100110010001010000011001001111001111100122122122222111111222112121112121222112121222112211221121211122121222111111111111111111111111", "positions_angstrom": [[4.993, 5.249, 9.801], [6.033, 1.217, 6.308], [3.886, 8.082, 8.624], [2.95, 3.287, 10.963], [9.503, 9.842, 12.74], [10.462, 5.599, 9.649], [10.038, 0.144, 10.078], [6.363, 1.185, 11.823], [4.447, 2.524, 8.035], [1.002, 2.716, 5.271], [3.714, 5.556, 13.947], [6.936, 3.556, 12.874], [8.086, 0.843, 7.994], [1.694, 7.598, 9.823], [3.244, 1.565, 8.564], [6.092, 9.52, 7.84], [1.554, 3.696, 11.589], [9.304, 9.105, 8.043], [6.905, 5.936, 6.037], [1.547, 9.244, 5.875], [5.449, 5.414, 8.287], [9.769, 4.477, 8.504], [0.288, 3.91, 7.404], [2.596, 6.413, 5.998], [5.092, 1.995, 14.124], [10.462, 9.365, 5.596], [7.663, 9.92, 10.221], [6.982, 0.121, 7.01], [5.028, 9.509, 15.18], [3.619, 4.484, 10.018], [2.14, 1.703, 5.886], [4.759, 4.194, 17.974], [6.182, 8.96, 14.197], [4.805, 9.402, 8.811], [7.857, 9.764, 5.942], [9.233, 3.421, 9.555], [6.012, 7.342, 14.2], [8.753, 5.523, 7.814], [1.642, 5.239, 5.4], [3.55, 2.151, 13.606], [5.622, 3.816, 6.136], [9.032, 7.354, 5.979], [8.516, 5.862, 6.25], [4.593, 2.942, 18.976], [4.952, 2.414, 6.484], [10.315, 9.639, 11.383], [9.152, 8.893, 6.408], [4.192, 6.049, 5.979], [2.104, 0.169, 5.334], [2.278, 7.878, 5.293], [9.487, 4.816, 5.389], [2.81, 1.985, 10.033], [1.403, 9.744, 11.73], [5.515, 5.344, 6.651], [2.284, 7.912, 8.375], [5.182, 9.649, 10.366], [2.138, 6.531, 7.553], [2.01, 1.713, 7.522], [8.79, 10.286, 9.094], [2.358, 9.68, 13.062], [0.448, 6.896, 10.577], [6.469, 2.06, 13.204], [3.814, 0.082, 8.402], [1.738, 9.137, 7.479], [0.652, 6.142, 11.998], [3.92, 2.994, 12.209], [7.596, 9.211, 15.047], [2.85, 0.745, 13.293], [6.445, 10.148, 11.273], [0.465, 4.179, 5.814], [3.65, 2.209, 5.537], [6.475, 9.317, 12.643], [7.256, 10.057, 23.662], [2.009, 3.046, 23.68], [7.724, 8.191, 19.557], [2.009, 10.051, 23.668], [4.452, 6.543, 23.729], [2.363, 8.149, 19.547], [5.881, 3.046, 22.188], [9.696, 3.05, 23.726], [7.256, 3.054, 23.656], [0.636, 10.052, 22.196], [9.698, 6.553, 23.72], [9.44, 7.062, 15.556], [4.73, 6.346, 16.403], [8.71, 10.155, 19.424], [3.534, 8.607, 12.956], [0.096, 6.287, 16.964], [8.111, 5.055, 19.622], [2.008, 6.553, 23.678], [4.452, 3.041, 23.724], [0.638, 3.052, 22.205], [2.183, 1.289, 19.582], [6.679, 0.724, 17.729], [10.021, 4.801, 21.91], [7.507, 1.273, 19.587], [2.045, 8.299, 21.716], [0.91, 9.932, 19.991], [6.13, 10.068, 20.038], [0.795, 1.238, 18.079], [7.293, 8.3, 21.711], [1.782, 4.819, 19.638], [10.019, 8.302, 21.904], [1.027, 6.635, 20.139], [2.048, 4.804, 21.723], [8.551, 8.301, 23.293], [3.3, 1.294, 23.301], [10.336, 9.654, 18.212], [10.046, 5.039, 18.724], [7.294, 4.809, 21.707], [4.979, 9.968, 18.412], [4.452, 10.044, 23.726], [9.629, 10.185, 16.336], [9.698, 10.051, 23.719], [8.548, 1.301, 23.29], [7.292, 1.302, 21.704], [1.708, 6.114, 15.639], [5.949, 2.768, 19.904], [10.02, 1.304, 21.906], [4.765, 1.294, 21.904], [8.62, 2.906, 19.242], [9.929, 8.124, 10.809], [4.77, 4.797, 21.913], [3.3, 8.293, 23.302], [3.366, 10.072, 19.696], [5.101, 6.473, 18.373], [8.548, 4.801, 23.293], [7.851, 0.584, 16.089], [5.882, 10.047, 22.194], [0.79, 2.991, 20.044], [1.734, 4.19, 17.691], [3.941, 8.258, 18.169], [2.045, 1.306, 21.716], [4.768, 8.295, 21.911], [8.764, 6.691, 20.309], [7.258, 6.552, 23.672], [7.575, 1.554, 14.33], [0.639, 6.552, 22.201], [5.887, 6.547, 22.198], [3.304, 4.794, 23.306], [10.261, 3.112, 17.877], [3.28, 3.159, 19.91], [9.998, 4.462, 16.294], [2.672, 3.128, 14.562], [7.276, 6.901, 16.113], [9.169, 7.973, 18.062], [3.389, 4.565, 16.198], [10.042, 4.159, 11.382], [7.211, 5.694, 17.97], [10.058, 4.012, 13.454], [6.162, 6.629, 20.114], [9.904, 8.949, 14.588], [8.85, 2.227, 16.6], [6.387, 8.284, 17.962], [1.525, 9.141, 14.391], [5.787, 5.729, 11.03], [4.104, 1.502, 18.294], [3.541, 7.698, 14.935], [5.754, 5.399, 13.307], [7.098, 5.116, 15.005], [3.336, 6.174, 19.35], [1.215, 8.177, 17.841], [8.565, 3.66, 14.861], [1.53, 4.956, 13.656]]}, "structure_after_r2SCAN": {"cell_angstrom": [10.5, 10.5, 29.0], "elements": "Si O O Si O O O O O O O O O O Si O O O O Si O Si O Si O O O Si O O Si O Si Si O O O O O Si O O Si Si Si Si Si O O O O O O Si Si O O O Si Si Si Si O O O O O O Si Si O O O O Hf O O Hf Hf O O Hf O O O O O Hf Hf O O Hf Hf O O Hf O O O O O Hf O O O Hf Hf Hf O O Hf O O O Hf O O O O O O O O Hf O Hf Hf Hf Hf O O O O O O O O Hf Hf Hf Hf O O O Lu O Gd Lu O O O Lu O O O O O Gd Lu O O O Lu Lu", "tags": "10011111001101001000000010101101100110010001010000011001001111001111100122122122222111111222112121112121222112121222112211221121211122121222111111111111111111111111", "positions_angstrom": [[4.948, 5.301, 9.782], [6.033, 1.217, 6.308], [3.886, 8.082, 8.624], [2.885, 3.333, 10.848], [9.7, 9.964, 12.644], [10.435, 5.604, 9.632], [10.13, 0.164, 9.987], [6.317, 1.248, 11.619], [4.447, 2.524, 8.035], [1.002, 2.716, 5.271], [3.72, 5.398, 13.674], [6.969, 3.592, 12.586], [8.086, 0.843, 7.994], [1.705, 7.545, 9.816], [3.244, 1.565, 8.564], [6.092, 9.52, 7.84], [1.526, 3.791, 11.49], [9.304, 9.105, 8.043], [6.905, 5.936, 6.037], [1.547, 9.244, 5.875], [5.449, 5.414, 8.287], [9.769, 4.477, 8.504], [0.288, 3.91, 7.404], [2.596, 6.413, 5.998], [5.123, 2.122, 13.95], [10.462, 9.365, 5.596], [7.719, 9.939, 10.216], [6.982, 0.121, 7.01], [5.3, 9.485, 15.294], [3.584, 4.51, 9.92], [2.14, 1.703, 5.886], [5.155, 3.88, 17.536], [6.291, 8.907, 14.13], [4.805, 9.402, 8.811], [7.857, 9.764, 5.942], [9.224, 3.387, 9.507], [6.056, 7.322, 14.023], [8.753, 5.523, 7.814], [1.642, 5.239, 5.4], [3.589, 2.077, 13.349], [5.622, 3.816, 6.136], [9.032, 7.354, 5.979], [8.516, 5.862, 6.25], [4.938, 2.605, 18.493], [4.952, 2.414, 6.484], [10.463, 9.673, 11.277], [9.152, 8.893, 6.408], [4.192, 6.049, 5.979], [2.104, 0.169, 5.334], [2.278, 7.878, 5.293], [9.487, 4.816, 5.389], [2.682, 1.997, 9.976], [1.574, 9.632, 11.577], [5.515, 5.344, 6.651], [2.284, 7.912, 8.375], [5.217, 9.604, 10.352], [2.138, 6.531, 7.553], [2.01, 1.713, 7.522], [8.824, 10.305, 9.077], [2.558, 9.55, 12.905], [0.44, 6.882, 10.578], [6.497, 2.125, 12.985], [3.814, 0.082, 8.402], [1.738, 9.137, 7.479], [0.57, 6.152, 12.017], [3.944, 2.914, 11.976], [7.815, 9.0, 14.81], [3.054, 0.607, 13.096], [6.465, 10.179, 11.216], [0.465, 4.179, 5.814], [3.65, 2.209, 5.537], [6.522, 9.48, 12.646], [7.572, 9.713, 23.096], [2.325, 2.702, 23.113], [8.003, 7.864, 19.056], [2.325, 9.707, 23.101], [4.768, 6.199, 23.162], [2.689, 7.827, 18.972], [6.197, 2.702, 21.622], [10.012, 2.706, 23.159], [7.572, 2.71, 23.089], [0.952, 9.708, 21.629], [10.014, 6.21, 23.153], [9.764, 6.8, 15.11], [5.068, 5.94, 15.917], [9.024, 9.815, 18.947], [3.792, 8.542, 12.893], [0.287, 6.124, 16.686], [8.479, 4.708, 19.128], [2.324, 6.21, 23.112], [4.768, 2.697, 23.157], [0.954, 2.709, 21.638], [2.544, 0.955, 19.039], [7.04, 0.464, 17.223], [10.337, 4.457, 21.344], [7.818, 0.934, 19.08], [2.361, 7.955, 21.149], [1.257, 9.616, 19.485], [6.428, 9.729, 19.434], [1.109, 0.879, 17.592], [7.609, 7.957, 21.144], [2.129, 4.471, 19.12], [10.335, 7.958, 21.338], [1.361, 6.316, 19.559], [2.364, 4.46, 21.156], [8.867, 7.958, 22.726], [3.616, 0.95, 22.734], [10.641, 9.421, 17.762], [10.421, 4.692, 18.302], [7.61, 4.465, 21.14], [5.305, 9.624, 17.683], [4.768, 9.7, 23.16], [9.933, 9.954, 15.92], [10.014, 9.708, 23.152], [8.864, 0.957, 22.723], [7.608, 0.958, 21.138], [1.972, 5.914, 15.53], [6.286, 2.415, 19.412], [10.336, 0.961, 21.339], [5.081, 0.951, 21.338], [8.95, 2.566, 18.762], [9.96, 8.158, 10.771], [5.086, 4.454, 21.347], [3.616, 7.949, 22.735], [3.682, 9.723, 19.0], [5.425, 6.118, 17.845], [8.864, 4.457, 22.726], [8.188, 0.421, 15.641], [6.198, 9.703, 21.627], [1.119, 2.643, 19.522], [2.098, 3.633, 17.276], [4.21, 7.888, 17.497], [2.36, 0.962, 21.15], [5.084, 7.951, 21.344], [9.068, 6.376, 19.786], [7.574, 6.209, 23.106], [7.599, 1.556, 14.061], [0.955, 6.208, 21.635], [6.203, 6.204, 21.632], [3.62, 4.451, 22.74], [10.637, 2.793, 17.427], [3.628, 2.806, 19.438], [10.368, 4.256, 15.894], [2.6, 2.957, 14.257], [7.657, 6.802, 15.753], [9.449, 7.666, 17.541], [3.666, 4.217, 15.819], [9.985, 4.147, 11.314], [7.625, 5.398, 17.485], [10.109, 3.804, 13.265], [6.454, 6.314, 19.581], [10.139, 8.709, 14.254], [9.217, 1.997, 16.173], [6.679, 7.933, 17.456], [1.7, 8.983, 14.196], [5.749, 5.778, 11.001], [4.448, 1.209, 17.751], [3.668, 7.489, 14.89], [5.811, 5.378, 13.194], [7.368, 5.113, 14.628], [3.631, 5.834, 18.74], [1.486, 7.945, 17.341], [8.713, 3.571, 14.693], [1.47, 4.822, 13.628]]}, "run_times": ["melt and quench of 2 cells with the learned potential PET-MAD, 64 runs (164 atoms): 4,223 to 5,994 s each on 4 vCPUs (AMD EPYC).", "r²SCAN relaxation in VASP, 128 runs (164 atoms): 2,207 to 19,687 s each on 16 vCPUs (AMD EPYC, Intel Xeon).", "HSE06 single point in VASP, 4 runs (164 atoms): 1,446 to 2,193 s each on 16 vCPUs (AMD EPYC)."]}